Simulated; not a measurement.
{"formula": "CaRuB", "space_group": "P4/nmm", "property": "relaxed structure and formation energy", "method": {"name": "r²SCAN+rVV10", "program": "dft", "known_error": "On layered crystals in our tests, it missed measured formation enthalpies by 0.08 eV per atom and volumes by 1.9% on average. Its competing phases and elements may have used one too. Put on one zero, their energies agreed within 0.13 meV per atom in nine of ten, but about one magnetic run in fifty ended in another state."}, "notes": ["A learned potential took the relaxation's first steps, and DFT finished it. No distortion of lower symmetry was looked for, except any that an order of spins or orbitals brings, so the crystal may be unstable against one.", "The hull is built from a list of measured and predicted phases of these elements, in the same method. Most of those were relaxed by a learned potential and then loosely by DFT, which in a few left the potential's cell as it was.", "In our tests the cohesive energies of 22 transition metals missed by 0.4 eV per atom on average, and a compound carries its elements' errors in proportion.", "The states at the Fermi level are averaged over about 0.1 eV.", "The formation energy is relative to fcc Ca, hcp Ru and α-rhombohedral B.", "Our list of phases has no other structure of this formula, so none was compared."], "structure": {"origin_choice": 2, "cell": {"a": 3.982, "c": 7.963}, "sites": [["Ca", "2c", 0.25, 0.25, 0.287], ["Ru", "2a", 0.75, 0.25, 0], ["B", "2c", 0.25, 0.25, 0.9193]], "relaxed_in": "r²SCAN+rVV10", "before_relaxation": {"source": "a calculated one from the Alexandria database", "space_group": "P4/nmm", "origin_choice": 2, "cell": {"a": 4.028, "c": 7.975}, "sites": [["Ca", "2c", 0.25, 0.25, 0.286], ["Ru", "2a", 0.75, 0.25, 0], ["B", "2c", 0.25, 0.25, 0.9221]]}}, "values": {"formation_energy_eV_per_atom": -0.323, "energy_above_hull_meV_per_atom": 0, "cohesive_energy_eV_per_atom": 5.39, "band_gap_eV": 0.0, "states_at_fermi_level_per_eV_per_atom": 0.55, "unenhanced_sommerfeld_coefficient_mJ_per_K2_per_mol_of_atoms": 1.29, "density_g_per_cm3": 4.0, "volume_Å3_per_atom": 21.05, "magnetic_order": "none", "dimensions_of_bonding": 2, "is_polar": false, "nearest_neighbours_Å": {"Ru–B": 2.09, "Ca–B": 2.93}, "neighbours": {"Ca": "5 B (1 at 2.93 and 4 at 3.26 Å) and 4 Ru at 3.03 Å", "Ru": "4 B at 2.09 Å, 4 Ru at 2.82 Å and 4 Ca at 3.03 Å", "B": "4 Ru at 2.09 Å and 5 Ca (1 at 2.93 and 4 at 3.26 Å)"}, "shortest_distances_of_other_pairs_Å": {"Ca–Ca": 3.98}, "lowest_mixture_of_other_formulas": [{"formula": "CaRu2B2", "space_group": "I4/mmm", "share_of_atoms": 0.833, "formation_energy_eV_per_atom": -0.387, "structure_is_from": "Alexandria"}, {"formula": "Ca", "share_of_atoms": 0.167}], "energy_above_that_mixture_meV_per_atom": 0}, "notes_on_the_results": {"notes": ["The strongest bonds, judged by their lengths, form layers, and the shortest contact between those is Ca–Ca at 4.41 Å.", "No lower state came from starting with parallel or opposed spins."]}, "run_times": {"relaxation_and_ground_state": ["The learned potential PET-MAD, first guess at the structure, which DFT may not use (6 atoms): 14 s on 4 vCPUs (AMD EPYC).", "r²SCAN+rVV10 single point, 8 runs (6 atoms): from 7 s (384 k-points, light settings) to 24 s (294 k-points, spin-polarised, light settings) on 4 vCPUs (AMD EPYC), summing to 89 s.", "r²SCAN+rVV10 single point, 4 runs (12 atoms, spin-polarised, light settings): from 8 s to 17 s (both of those: 196 k-points) on 16 vCPUs (AMD EPYC), summing to 51 s.", "r²SCAN+rVV10 relaxation (6 atoms, 294 k-points, 6 steps): 17 s on 4 vCPUs (AMD EPYC).", "r²SCAN+rVV10 relaxation (6 atoms, 810 k-points, 6 steps): 10 s on 16 vCPUs (AMD EPYC).", "r²SCAN+rVV10 single point with band energies (6 atoms, 384 k-points, bands at 178 k-points): 8 s on 16 vCPUs (AMD EPYC).", "Together these used 26 vCPU-minutes."]}}